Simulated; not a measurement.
{"formula": "NaCu2H3S2O10", "space_group": "C2/m", "property": "refractive index and optical absorption", "method": {"name": "r²SCAN by independent particles, moved to HSE06's gap, without excitons, local fields, phonons or spin–orbit coupling", "program": "dft", "known_error": "We have no test on magnets, and in our tests on 54 other crystals with direct gaps over 1.2 eV, it missed the refractive index measured below the gap by 3% on average."}, "notes": ["The onsets share the error of HSE06's gap. In our tests on nine magnetic oxides of copper, HSE06's gap was always wider than the measured one, by 1.4 eV on average.", "Coordinates of k are in the reciprocal axes of the conventional cell.", "The remaining notes are on the crystal's structure and ground state.", "r²SCAN can choose the wrong magnetic order, or give one to a crystal that really has none."], "caution": "Some of these results are doubtful; see the notes after them.", "values": {"refractive_index_at_long_wavelengths": 1.67, "electronic_permittivity": 2.79, "refractive_index_at_589_nm": 1.69, "refractive_index_at_589_nm_by_polarisation": {"at 25° from c": 1.63, "along b": 1.67, "at 54° from a": 1.76}, "birefringence_at_long_wavelengths": 0.114, "birefringence_at_589_nm": 0.129, "abbe_number": 43, "onset_of_direct_absorption_at_1_per_μm_eV": 4.27, "onset_above_band_gap_eV": 0.06, "onset_of_direct_absorption_at_10_per_μm_eV": 4.69, "direct_absorption_at_589_nm_per_μm": 0, "efficiency_of_an_ideal_solar_cell_0.5_μm_thick_by_direct_absorption_percent": 0.0}, "measured": ["Measured: refractive index 1.655 (natrochalcite, at 589 nm).", "Measured: refractive index 1.656 (natrochalcite, at 589 nm)."], "structure": {"cell": {"a": 8.823, "b": 6.148, "c": 7.558, "beta": 119.63}, "sites": [["Na", "2a", 0, 0, 0], ["Cu", "4f", 0.25, 0.25, 0.5], ["H", "2c", 0, 0, 0.5], ["H", "4i", 0.208, 0, 0.7226], ["S", "4i", 0.4101, 0, 0.1961], ["O", "4i", 0.1557, 0, 0.5732], ["O", "4i", 0.2871, 0, 0.9788], ["O", "4i", 0.3127, 0, 0.309], ["O", "8j", 0.0228, 0.301, 0.2506]], "relaxed_in": "r²SCAN", "starting_structure": "a calculated one from the Materials Project"}, "ground_state": {"method": "r²SCAN", "program": "dft", "energy_above_hull_meV_per_atom": 0, "magnetic_order": "antiferromagnetic"}, "notes_on_the_results": {"notes": ["Every transition is moved up by 2.67 eV, which makes the least direct gap 4.26 eV, as in HSE06. The band gap in HSE06 is 4.21 eV, and without phonons nothing is absorbed between the two.", "The transition across r²SCAN's least direct gap, at the zone-boundary point k = (0, 0, 0.5), is forbidden or nearly so: its Kane energy 2|p|²/m is under 0.01 eV. No transition at that point up to 3.0 eV higher has a mean Kane energy of 1 eV.", "The polarisations' onsets lie close together: their spread, from where one reaches 1 per μm to where all do, is 0.05 eV.", "Up to 11 eV, the mean ε₂, smoothed by 0.1 eV, has peaks of 0.78 at 4.8 eV, 2.2 at 5.8 eV, 0.64 at 8.2 eV and 0.50 at 8.9 eV.", "The shift exceeds the gap that it corrects, so the strength of the absorption near the edge is uncertain. Where that absorption is strong, the index is uncertain too, even at long wavelengths. In a magnet one shift for all transitions is crude, and those within an ion's own shell, which colour many such crystals, are missing. Local fields, which are strong in a molecule or a molecular ion, would lower the index most along its bonds, and can halve the birefringence.", "The remaining notes are on the crystal's structure and ground state.", "Without a U, the gap in r²SCAN of a compound with moments on an open d shell can be several times too narrow."]}, "run_times": {"this_property": ["HSE06 single point with band energies (18 atoms, 45 k-points, bands at 7 k-points, spin-polarised): 58 s on 16 vCPUs (Intel Xeon).", "r²SCAN single point with independent-particle optics (18 atoms, 245 k-points, 105 bands, k·p interpolation between the k-points, spin-polarised): 70 s on 16 vCPUs (Intel Xeon).", "r²SCAN single point with independent-particle optics (18 atoms, 245 k-points, 1 k-point for the optics, 24 empty bands, spin-polarised): 33 s on 16 vCPUs (AMD EPYC).", "Together these used 43 vCPU-minutes."]}}